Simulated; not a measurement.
{"formula": "K2LiNiBr6", "space_group": "R-3m", "property": "Bader charges", "method": {"name": "r²SCAN+U+rVV10 (U = 2.4 eV on Ni), with Bader's analysis of the density", "program": "our DFT code", "known_error": "In our tests on over 100 crystals, our DFT code's and VASP's mean charges of an element differed by 0.01 e in the median, and by about 0.3 e at most, in perchlorates, where our DFT code's match a calculation with all the electrons."}, "notes": ["Sites are numbered by element in the order of the structure's list, and are given only where an element's atoms differ by 0.05 e or more.", "A Bader charge is not an oxidation state: in a salt it's usually smaller, and in an alloy it also counts how the atoms share the space.", "Our own script averages the atoms' charges, and gives any maximum of the density on a bond between two like atoms of a non-metal or metalloid to those atoms.", "Electrons between the atoms, as in an electride, count as an atom's unless the density has a maximum there.", "The remaining notes are on the crystal's structure and ground state.", "r²SCAN+U+rVV10 can choose the wrong magnetic order, or give one to a crystal that really has none."], "caution": "The crystal's structure or ground state is in some doubt; see the notes after the results.", "values": {"mean_charges_e": {"K": 0.88, "Li": 0.9, "Ni": 0.99, "Br": -0.61}, "charges_of_unlike_sites_e": {"Ni1": 1.02, "Ni2": 0.96}, "mean_basin_volumes_Å3": {"K": 22.8, "Li": 3.6, "Ni": 10.5, "Br": 35.5}}, "structure": {"cell": {"a": 7.106, "c": 37.397}, "sites": [["K", "6c", 0, 0, 0.1237], ["K", "6c", 0, 0, 0.2984], ["Li", "6c", 0, 0, 0.4174], ["Ni", "3a", 0, 0, 0], ["Ni", "3b", 0, 0, 0.5], ["Br", "18h", 0.1638, 0.8362, 0.04], ["Br", "18h", 0.1656, 0.8344, 0.4615]], "relaxed_in": "r²SCAN+U+rVV10 (U = 2.4 eV on Ni)", "starting_structure": "a calculated one from the Alexandria database"}, "ground_state": {"method": "r²SCAN+U+rVV10", "program": "our DFT code", "energy_above_hull_meV_per_atom": 85, "magnetic_order": "ferrimagnetic", "kind_of_order_is_decided_in_this_method": false}, "notes_on_the_results": {"notes": ["The remaining notes are on the crystal's structure and ground state.", "The magnetic order is undecided, since the lowest states are too close to rank with confidence.", "The crystal comes out as a metal with its U, which suits insulators: a U favours moments, and an order of charges or orbitals that would open a gap can be missed."]}, "run_times": {"this_property": ["Our DFT code, r²SCAN+U+rVV10 single point with Bader charges (20 atoms, 196 k-points, spin-polarised): 2.1 min on 16 vCPUs (Intel Xeon)."]}}